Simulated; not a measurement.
{"formula": "InSbS3", "space_group": "Pnma", "property": "electric field gradients and quadrupole couplings", "method": {"name": "r²SCAN+rVV10", "program": "dft", "known_error": "In our tests on 74 crystals, 83 quadrupole couplings of various elements lay typically 10% from the measured ones, and within 25% four times in five, though small ones can be far off."}, "notes": ["The gradients are for atoms at rest. Vzz is the tensor's principal value of largest size. A coupling is the size of eQVzz/h, for the isotope's tabulated quadrupole moment Q (Stone, IAEA, INDC(NDS)-0833, 2021). A site's number counts its element's sites in the structure's order.", "Spin–orbit coupling is left out, which can move the gradients at and beside In and Sb. In our tests it moved some heavy elements' by next to nothing, and Bi's in Bi₂Se₃ by over half.", "The remaining notes are on the crystal's structure and ground state.", "The gap in r²SCAN+rVV10 is typically 20 to 30% too narrow, by our tests."], "caution": "The crystal's structure or ground state is in some doubt; see the notes after the results.", "values": {"sites": {"In": {"Vzz_1e21_V_per_m2": 3.35, "asymmetry": 0.7, "isotope": "115In", "quadrupole_coupling_size_MHz": 62.5, "highest_NQR_line_MHz": 10.0}, "Sb": {"Vzz_1e21_V_per_m2": -20.7, "asymmetry": 0.19, "Vzz_axis": "at 40° to its shortest bond (to S)", "isotope": "121Sb", "quadrupole_coupling_size_MHz": 272, "highest_NQR_line_MHz": 81.1}, "S1": {"Vzz_1e21_V_per_m2": 2.45, "asymmetry": 0.72, "isotope": "33S", "quadrupole_coupling_size_MHz": 4.11, "highest_NQR_line_MHz": 2.23}, "S2": {"Vzz_1e21_V_per_m2": 7.19, "asymmetry": 0.08, "isotope": "33S", "quadrupole_coupling_size_MHz": 12.1, "highest_NQR_line_MHz": 6.04}, "S3": {"Vzz_1e21_V_per_m2": -10.2, "asymmetry": 0.42, "isotope": "33S", "quadrupole_coupling_size_MHz": 17.2, "highest_NQR_line_MHz": 8.85}}}, "structure": {"cell": {"a": 9.325, "b": 3.824, "c": 13.277}, "sites": [["In", "4c", 0.1526, 0.25, 0.0438], ["Sb", "4c", 0.0268, 0.25, 0.6505], ["S", "4c", 0.001, 0.25, 0.8833], ["S", "4c", 0.1587, 0.25, 0.484], ["S", "4c", 0.3095, 0.25, 0.2082]], "relaxed_in": "r²SCAN+rVV10", "starting_structure": "a calculated one from the Materials Project"}, "ground_state": {"method": "r²SCAN+rVV10", "program": "dft", "energy_above_hull_meV_per_atom": 0, "magnetic_order": "none"}, "notes_on_the_results": {"notes": ["By Löwdin's projections, Sb's p orbital along the axis of Vzz holds 0.90 electrons, and the two across it 0.73 each on average. These counts move charge from anions to cations, so they compare only between sites with like neighbours, and to about 0.03 electron. So small an imbalance says little about the gradient.", "The remaining notes are on the crystal's structure and ground state.", "Learned potentials relaxed some other structures of this formula and put them higher, and DFT didn't calculate them, so one may still be lower."]}, "run_times": {"this_property": ["r²SCAN+rVV10 single point with electric field gradients (20 atoms, 84 k-points): 12 s on 16 vCPUs (AMD EPYC).", "r²SCAN+rVV10 single point (20 atoms, 84 k-points): 15 s on 16 vCPUs (Intel Xeon).", "Together these used 7.2 vCPU-minutes."]}}